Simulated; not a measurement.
{"formula": "K8AuI3Br4", "space_group": "R-3m", "property": "Bader charges", "method": {"name": "r²SCAN+rVV10, with Bader's analysis of the density", "program": "our DFT code", "known_error": "In our tests on over 100 crystals, our DFT code's and VASP's mean charges of an element differed by 0.01 e in the median, and by about 0.3 e at most, in perchlorates, where our DFT code's match a calculation with all the electrons."}, "notes": ["A Bader charge is not an oxidation state: in a salt it's usually smaller, and in an alloy it also counts how the atoms share the space.", "Our own script averages the atoms' charges, and gives any maximum of the density on a bond between two like atoms of a non-metal or metalloid to those atoms.", "The values leave out spin–orbit coupling.", "The remaining notes are on the crystal's structure and ground state.", "In our tests on compounds of Rh, Ir, Pd, Pt or Au with oxygen or a halogen, the gap in r²SCAN+rVV10 was typically 30 to 50% narrower than HSE06's, which may itself be too wide.", "With spin–orbit coupling a gap in r²SCAN+rVV10 is usually too narrow, so it needn't be nearer the real one than the gap without."], "values": {"mean_charges_e": {"K": 0.83, "Au": -0.81, "I": -0.81, "Br": -0.84}, "mean_basin_volumes_Å3": {"K": 22.3, "Au": 54.0, "I": 59.5, "Br": 49.1}}, "structure": {"cell": {"a": 9.493, "c": 23.388}, "sites": [["K", "6c", 0, 0, 0.2438], ["K", "18h", 0.1638, 0.8362, 0.0879], ["Au", "3a", 0, 0, 0], ["I", "9e", 0.5, 0, 0], ["Br", "3b", 0, 0, 0.5], ["Br", "9d", 0.5, 0, 0.5]], "relaxed_in": "r²SCAN+rVV10", "starting_structure": "a calculated one from the Alexandria database"}, "ground_state": {"method": "r²SCAN+rVV10", "program": "our DFT code", "energy_above_hull_meV_per_atom": 25, "magnetic_order": "none"}, "run_times": {"this_property": ["Our DFT code, r²SCAN+rVV10 single point with Bader charges (16 atoms, 4×4×4 k-mesh): 67 s on 4 vCPUs (Intel Xeon)."]}}